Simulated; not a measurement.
{"formula": "Ti6MnCo5", "space_group": "Immm", "property": "magnetic moments under pressure", "method": {"name": "r²SCAN, from cells of slightly less and more volume with the shape and atoms relaxed, at 0 K", "program": "dft", "known_error": "In our tests of r²SCAN on three strongly magnetic metals, the net moment's fall with pressure was within 12% of the measured one in two of them, but three times too small in YFe₂, and in 29 crystals whose d ln m/d ln V was 1 or more, another meta-GGA found no magnetic order in half, and typically differed by a factor of two in the rest."}, "notes": ["The remaining notes are on the crystal's structure and ground state.", "r²SCAN puts the magnetic metals Cr, Fe and Co too low in energy beside many of their compounds, so one that has been made can seem unstable, most of all where that element is among its competing phases.", "r²SCAN can give a metal moments that are too large, or that the real one lacks, and can choose the wrong order."], "values": {"log_moment_slope_with_log_volume": 3.24, "hydrostatic_bulk_modulus_GPa": 161}, "structure": {"cell": {"a": 4.22, "b": 5.951, "c": 12.651}, "sites": [["Ti", "4g", 0, 0.2462, 0], ["Ti", "8l", 0, 0.2522, 0.335], ["Mn", "2b", 0, 0.5, 0.5], ["Co", "2c", 0.5, 0.5, 0], ["Co", "4i", 0, 0, 0.1668], ["Co", "4j", 0.5, 0, 0.3329]], "relaxed_in": "r²SCAN", "starting_structure": "a calculated one from the Alexandria database"}, "ground_state": {"method": "r²SCAN", "program": "dft", "energy_above_hull_meV_per_atom": 1, "magnetic_order": "ferromagnetic"}, "notes_on_the_results": {"notes": ["With 2% less and more volume (steps of 0.02 in ln V), and the shape and atoms relaxed, in the same magnetic order, the pressure changes by +3.38 and −3.05 GPa, which is a bulk modulus of 161 GPa. Each 1% of volume changes a by 0.33%, b by 0.34% and c by 0.33%.", "The integral of the spin density's size, which is 0.89 μB per atom, changes by −6.15% when squeezed and by +6.81% when stretched, so d ln m/d ln V is 3.24. The net moment changes by −0.002 and +0.003 μB per formula unit."]}, "run_times": {"this_property": ["r²SCAN relaxation in a fixed cell, 6 runs (12 atoms, 540 k-points, spin-polarised): from 20 s (1 step) to 76 s (3 steps) on 16 vCPUs, summing to 5.3 min."]}}